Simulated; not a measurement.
{"reaction": "[Bi(C₃H₄N₂)(H₂O)₇]³⁺ + C₃H₄N₂ ⇌ [Bi(C₃H₄N₂)₂(H₂O)₆]³⁺ + H₂O", "what": "Binding of C₃H₄N₂, to give Bi(III) with 2 × imidazole, at a net charge of +3", "ligand": {"name": "imidazole", "as_a_neutral_molecule": "C₃H₄N₂", "SMILES_without_its_movable_protons,_and_with_its_donors_numbered": "c1c[n-:1]c[n:2]1"}, "about": "An equilibrium in water at 25 °C and infinite dilution, of the sort that decides what wet etches, cleans and polishes dissolve and keep in solution. A complex here has one central atom, and is given in its lowest form found, with whatever number of bound waters that has. Ions and ligands are crossed to fill series, so many of these species would really precipitate, polymerise or react further, or form too slowly to be seen, and none of that is considered.", "series": ["Binding of C₃H₄N₂, to give M(III) with 2 × imidazole, at a net charge of +3", "Binding of L, with a charge of 0, to give Bi(III) with 2 × L, at a net charge of +3", "Binding of C₃H₄N₂, to give Bi(III) with n × imidazole, at a net charge of +3"], "method": {"solvent": "There are two models of the water, both inside a continuum. The fuller one gives each solute 12 explicit outer waters, beyond any that are bound to its centre. The other has no outer waters. The continuum has no hydrogen bonds, and hydrates small or highly charged ions too weakly, so without outer waters a reaction that neutralises charge is often too favourable by many powers of ten.", "structures": "The learned potential OrbMol-v2, with a cheap continuum and corrections from DFT, searched the number of bound waters, the donors, the protons' places, the shape and the conformation. The lowest forms were then relaxed in B3LYP-D4 by PySCF, in C-PCM water with SMD's radii, with def2-SVP on H to F, def2-TZVP on heavier atoms (less the main groups' f functions), and diffuse functions on N, chalcogens and halogens. They were ranked by their free energy in ωB97M-V, the main method, less 8 kJ/mol for each bound water, which is our estimate of its gain from outer waters. The lowest was given outer waters, as were any close second and any likely form with one or two more bound waters, which may last only among outer ones. The lowest of those was then taken, by that method and the potential's vibrations, or by DFT's own where those were in doubt. It's used in every method. The model with no outer waters uses the form from which that cluster was begun, which needn't be its own lowest. Except under its clusters, a species is described below as it is with no outer waters.", "outer_waters": "The learned potential searched about 250 arrangements of the outer waters on that form, and B3LYP-D4 relaxed the whole of the likeliest cluster in which the solute keeps its protons and ligands. Its vibrations are from one-sided differences of DFT's forces, less the potential's estimate of their anharmonic error. A solute X has the chemical potential of X(H₂O)₁₂, less that of (H₂O)₁₂ at a twelfth of the liquid's concentration. One minimum so stands for the liquid's many arrangements. Bound waters may come off as it relaxes, which leaves more than 12 outer ones, and those further ones are subtracted at water's own chemical potential. The solute's conformation isn't searched again among the waters, so it may keep an inner hydrogen bond that they would really open. A free ligand, or an ion with only water's ligands, usually has the mean of two or three independent searches. Any CCSD(T) value with outer waters is ωB97M-V's, plus what CCSD(T) changes in the reaction without them, in which each proton is for this counted as H₃O⁺ less H₂O. There is none if a species has another form among the waters.", "free_energies": "All methods share the terms for nuclear motion: a rigid rotor with B3LYP-D4's unscaled harmonic vibrations, from differences of its forces, with Grimme's free-rotor entropy for modes under about 100 cm⁻¹. Small imaginary wavenumbers, which waters' nearly free turns often give, count as real. The terms include the spin's multiplicity and the symmetry number, which for a complex and its clusters is that of its donors on the nearest ideal polyhedron, halved if it's chiral and its ligand isn't. A linear complex has the whole molecule's, if that is larger. Other forms, conformers and orbital degeneracy aren't counted. Solutes are at 1 mol/L, and water is the pure liquid.", "energies": "Final energies are single points by PySCF, in the def2-TZVPD basis with density fitting, in SMD's continuum of water at 25 °C, with SMD18's radii for Br and I and at least 2 Å for each metal. Elements past Kr have def2's scalar-relativistic core potentials, and there is no other relativity, no spin–orbit coupling and no counterpoise correction. The second continuum is C-PCM, with 1.2 times the van der Waals radii (1.32 Å for H, and at least 2.4 Å for metals) and no surface tensions. The values in a vacuum are on the same structures. There most ions with two or more negative charges don't bind their last electrons, which only the basis holds in.", "water": "With outer waters, a water molecule's chemical potential is the step from (H₂O)₁₂ to (H₂O)₁₃, by the means of about 16 searches of each. Without them, it's that of one molecule in the continuum, at 55.34 mol/L.", "properties": "Charges, spins and Wiberg's bond orders are of ωB97M-V's orbitals in SMD, in intrinsic atomic orbitals that are built on the free atoms' Hartree–Fock orbitals. The frontier levels are that calculation's too, where the lowest empty one is often a diffuse state, and the dipole is about the centre of mass.", "tests": "Of 464 species that were searched again with twice the starts, 13 came out over 14 kJ/mol lower with outer waters, which is 2.5 powers of ten in a constant, and 13 as much higher. The largest fall was 25 kJ/mol. Of 925 searches of outer waters on ions that had several, 1 ended over 25 kJ/mol above their middle one, or the lower of two. Such a stray is left out, but wouldn't be noticed in a complex with a ligand, which nearly always has only one. In 189 reactions with no outer waters, ωB97M-V/def2-QZVPPD was 2.9 kJ/mol from the main method on average (4.2% of their free energies' mean size). In 189 reactions with no outer waters, ωB97M-V by Psi4 was 0.9 kJ/mol from the main method on average (1.3% of their free energies' mean size).", "runs": "The runs below include those on rival forms, whose warnings needn't apply to the forms that are used."}, "results": [{"model": "with 12 outer waters", "equation": "[Bi(C₃H₄N₂)(H₂O)₇]³⁺ + C₃H₄N₂ ⇌ [Bi(C₃H₄N₂)₂(H₂O)₆]³⁺ + H₂O", "known_error": "Against 553 binding constants that were measured, or follow from measured constants, ωB97M-V's values with 12 outer waters were 2.5 powers of ten off on average (50% of their mean size), with a mean error of +1.8. The other methods' average misses were: PBE0-D3(BJ) 3.3, r²SCAN-D4 2.9, CCSD(T) 2.5 (on 131). Between like-charged cases that differ only in the ion or the ligand, the 2741 changes were off by 67% of their measured mean size, and 92% of the 1754 of a power of ten or more had the right sign. Within one oxidation state, the 2708 changes were off by 67% of their measured mean size, and 92% of the 1736 of a power of ten or more had the right sign. The check of ωB97M-V, whose marks were 2 powers of ten, 50% and 85%, was missed. For the 270 with a ligand that we class, like this one, as binding by one donor, the mean error was +0.3, with a standard deviation of 1.9. For the 3 with this ion, the mean error was +3.4. For the 24 with this ligand, the mean error was +1.0, with a standard deviation of 1.2. Too few have this case's charges to give an error for those.", "scatter": "Independent searches of one solute's outer waters scatter by about 6 kJ/mol, which here is a standard deviation of about 1.5 in the value.", "log₁₀ K of binding": {"ωB97M-V": 2.6, "PBE0-D3(BJ)": 3.1, "r²SCAN-D4": 1.6}, "agreement": "The 3 methods agree in sign, and span 1.5, or 58% of ωB97M-V's value. They share the structures and the model of the water, whose errors aren't in that spread."}, {"model": "with no outer waters", "equation": "[Bi(C₃H₄N₂)(H₂O)₇]³⁺ + C₃H₄N₂ ⇌ [Bi(C₃H₄N₂)₂(H₂O)₆]³⁺ + H₂O", "known_error": "Against 553 binding constants that were measured, or follow from measured constants, ωB97M-V's values with no outer waters were 9.3 powers of ten off on average (185% of their mean size), with a mean error of +9.3. The other methods' average misses were: PBE0-D3(BJ) 10.0, r²SCAN-D4 10.1, LC-ωPBE-D3(BJ) 10.4, CCSD(T) 9.1 (on 188). Between like-charged cases that differ only in the ion or the ligand, the 2741 changes were off by 121% of their measured mean size, and 93% of the 1754 of a power of ten or more had the right sign. Within one oxidation state, the 2708 changes were off by 120% of their measured mean size, and 93% of the 1736 of a power of ten or more had the right sign. The check of ωB97M-V, whose marks were 2 powers of ten, 50% and 85%, was missed. For the 270 with a ligand that we class, like this one, as binding by one donor, the mean error was +6.9, with a standard deviation of 5.1. For the 3 with this ion, the mean error was +9.9. For the 24 with this ligand, the mean error was +1.2, with a standard deviation of 1.1. Too few have this case's charges to give an error for those.", "log₁₀ K of binding": {"ωB97M-V": 2.4, "PBE0-D3(BJ)": 2.8, "r²SCAN-D4": 1.8, "LC-ωPBE-D3(BJ)": 3.6}, "agreement": "The 4 methods agree in sign, and span 1.8, or 75% of ωB97M-V's value. They share the structures and the model of the water, whose errors aren't in that spread.", "in_another_continuum": {"ωB97M-V in C-PCM": 5.3}}], "free_energy's_parts_kJ_per_mol": {"ωB97M-V energy in a vacuum": -184.6, "ωB97M-V SMD solvation": 146.8, "B3LYP-D4 nuclear motion, with spin and symmetry": 24.2, "total with no outer waters": -13.6, "ωB97M-V change to the model with outer waters": -1.2, "total with 12 outer waters": -14.8}, "species": [{"species": "[Bi(C₃H₄N₂)(H₂O)₇]³⁺", "spin": "singlet", "coordination_number": 8, "shape": "dodecahedral", "bonds_to_the_centre": [{"donor": "ring N of C₃H₄N₂", "B3LYP-D4_lengths_Å": [2.382], "ωB97M-V_bond_orders": [0.44]}, {"donor": "H₂O", "B3LYP-D4_lengths_Å": [2.496, 2.515, 2.52, 2.531, 2.535, 2.65, 2.678], "ωB97M-V_bond_orders": [0.25, 0.24, 0.23, 0.23, 0.22, 0.16, 0.15]}], "ωB97M-V_charges_e": {"Bi": 1.8, "C₃H₄N₂": 0.29, "H₂O, on average": 0.13}, "the_ligands'_movable_protons_are_on": {"ring N": 1}, "most_positive_proton": {"on": "O", "ωB97M-V_charge_e": 0.435, "B3LYP-D4_bond_length_Å": 0.973}, "ωB97M-V_levels_eV": {"highest filled": -9.56, "lowest empty": 0.361}, "ωB97M-V_dipole_D": 7.49, "ωB97M-V_SMD_solvation_energy_kJ_per_mol": -1690.5, "B3LYP-D4_zero_point_energy_kJ_per_mol": 634.1, "symmetry_number": 1, "searched": {"relaxations by the learned potential": 528, "constitutions ranked by DFT": 33, "forms that DFT began to relax": 11}, "other_forms": [{"form": "[Bi(C₃H₄N₂)(H₂O)₆]³⁺", "spin": "singlet", "shape": "pentagonal bipyramidal", "donors": {"ring N of C₃H₄N₂": 1, "H₂O": 6}, "the_ligands'_movable_protons_are_on": {"ring N": 1}, "free_energy_above_it_with_no_outer_waters_kJ_per_mol": {"ωB97M-V": 5.4, "PBE0-D3(BJ)": 5.4, "r²SCAN-D4": 9.3, "LC-ωPBE-D3(BJ)": 2.5}}, {"form": "[Bi(C₃H₄N₂)(H₂O)₅]³⁺", "spin": "singlet", "shape": "pentagonal pyramidal", "donors": {"ring N of C₃H₄N₂": 1, "H₂O": 5}, "the_ligands'_movable_protons_are_on": {"ring N": 1}, "free_energy_above_it_with_no_outer_waters_kJ_per_mol": {"ωB97M-V": 3.8, "PBE0-D3(BJ)": 5.1, "r²SCAN-D4": 10.5, "LC-ωPBE-D3(BJ)": -1.8}}], "forms_compared_with_outer_waters": {"about": "Each is from its own search, and as DFT left it. Their free energies are by ωB97M-V and the learned potential's vibrations, and are unsure by about 10 kJ/mol. ", "forms": [{"form": "[Bi(C₃H₄N₂)(H₂O)₇]³⁺", "spin": "singlet", "shape": "square antiprismatic", "donors": {"ring N of C₃H₄N₂": 1, "H₂O": 7}, "the_ligands'_movable_protons_are_on": {"ring N": 1}, "free_energy_kJ_per_mol": 0}, {"form": "[Bi(C₃H₄N₂)(H₂O)₅]³⁺", "spin": "singlet", "shape": "pentagonal pyramidal", "donors": {"ring N of C₃H₄N₂": 1, "H₂O": 5}, "the_ligands'_movable_protons_are_on": {"ring N": 1}, "free_energy_kJ_per_mol": 24}]}, "its_clusters_with_outer_waters": [{"hydrogen_bonds_given_to_the_outer_waters": 14, "hydrogen_bonds_taken_from_them": 4, "ωB97M-V_charge_on_them_e": 0.66, "B3LYP-D4_bonds_to_the_centre_Å": {"ring N of C₃H₄N₂": [2.409], "H₂O": [2.468, 2.531, 2.532, 2.544, 2.563, 2.662, 2.768]}, "ωB97M-V_chemical_potential_less_that_with_no_outer_waters_kJ_per_mol": -23.7}]}, {"species": "C₃H₄N₂", "spin": "singlet", "the_ligands'_movable_protons_are_on": {"ring N": 1}, "most_positive_proton": {"on": "N", "ωB97M-V_charge_e": 0.364, "B3LYP-D4_bond_length_Å": 1.018}, "ωB97M-V_most_negative_donor's_charge_e": -0.49, "ωB97M-V_levels_eV": {"highest filled": -8.855, "lowest empty": 1.302}, "ωB97M-V_dipole_D": 5.42, "ωB97M-V_SMD_solvation_energy_kJ_per_mol": -39.2, "B3LYP-D4_zero_point_energy_kJ_per_mol": 186.9, "symmetry_number": 1, "searched": {"relaxations by the learned potential": 132, "constitutions ranked by DFT": 1, "forms that DFT began to relax": 1}, "its_clusters_with_outer_waters": [{"hydrogen_bonds_given_to_the_outer_waters": 1, "hydrogen_bonds_taken_from_them": 1, "ωB97M-V_charge_on_them_e": -0.06, "ωB97M-V_chemical_potential_less_that_with_no_outer_waters_kJ_per_mol": 12.3}, {"hydrogen_bonds_given_to_the_outer_waters": 1, "hydrogen_bonds_taken_from_them": 2, "ωB97M-V_charge_on_them_e": -0.07, "ωB97M-V_chemical_potential_less_that_with_no_outer_waters_kJ_per_mol": 14.3}, {"hydrogen_bonds_given_to_the_outer_waters": 1, "hydrogen_bonds_taken_from_them": 2, "ωB97M-V_charge_on_them_e": -0.08, "ωB97M-V_chemical_potential_less_that_with_no_outer_waters_kJ_per_mol": 11.4}]}, {"species": "[Bi(C₃H₄N₂)₂(H₂O)₆]³⁺", "spin": "singlet", "coordination_number": 8, "shape": "dodecahedral", "bonds_to_the_centre": [{"donor": "ring N of C₃H₄N₂", "B3LYP-D4_lengths_Å": [2.369, 2.373], "ωB97M-V_bond_orders": [0.45, 0.45]}, {"donor": "H₂O", "B3LYP-D4_lengths_Å": [2.514, 2.514, 2.676, 2.683, 2.703, 2.718], "ωB97M-V_bond_orders": [0.23, 0.23, 0.16, 0.15, 0.14, 0.14]}], "ωB97M-V_charges_e": {"Bi": 1.73, "C₃H₄N₂, on average": 0.3, "H₂O, on average": 0.11}, "the_ligands'_movable_protons_are_on": {"ring N": 2}, "most_positive_proton": {"on": "O", "ωB97M-V_charge_e": 0.431, "B3LYP-D4_bond_length_Å": 0.972}, "ωB97M-V_levels_eV": {"highest filled": -9.481, "lowest empty": 0.408}, "ωB97M-V_dipole_D": 5.55, "ωB97M-V_SMD_solvation_energy_kJ_per_mol": -1552.1, "B3LYP-D4_zero_point_energy_kJ_per_mol": 763.0, "symmetry_number": 1.0, "searched": {"relaxations by the learned potential": 220, "constitutions ranked by DFT": 12, "forms that DFT began to relax": 9}, "other_forms": [{"form": "[Bi(C₃H₄N₂)₂(H₂O)₅]³⁺", "spin": "singlet", "shape": "pentagonal bipyramidal", "donors": {"ring N of C₃H₄N₂": 2, "H₂O": 5}, "the_ligands'_movable_protons_are_on": {"ring N": 2}, "free_energy_above_it_with_no_outer_waters_kJ_per_mol": {"ωB97M-V": -4.1, "PBE0-D3(BJ)": -4.9, "r²SCAN-D4": -1.6, "LC-ωPBE-D3(BJ)": -8.1}}, {"form": "[Bi(C₃H₄N₂)₂(H₂O)₄]³⁺", "spin": "singlet", "shape": "pentagonal pyramidal", "donors": {"ring N of C₃H₄N₂": 2, "H₂O": 4}, "the_ligands'_movable_protons_are_on": {"ring N": 2}, "free_energy_above_it_with_no_outer_waters_kJ_per_mol": {"ωB97M-V": -2.8, "PBE0-D3(BJ)": -2.6, "r²SCAN-D4": 2.5, "LC-ωPBE-D3(BJ)": -9.9}}], "B3LYP-D4_harmonic_wavenumbers_cm⁻¹": "14 29 38 41 51 56 62 64 66 78 80 85 93 98 115 123 131 140 148 152 160 166 178 183 186 192 199 202 207 219 220 268 276 299 310 336 380 384 394 415 505 523 537 606 614 622 622 654 655 688 689 764 767 864 864 895 897 930 931 959 959 1071 1074 1098 1103 1140 1142 1199 1201 1280 1283 1372 1374 1461 1462 1535 1538 1557 1564 1568 1572 1582 1582 1583 1586 3277 3278 3293 3294 3297 3298 3587 3588 3706 3719 3735 3752 3752 3754 3796 3814 3816 3832 3832 3836", "B3LYP-D4_atoms_Å": "Bi 0.000 0.000 0.000; C 3.783 -1.279 -2.142; C 3.081 -0.727 -1.104; N 1.732 -0.802 -1.403; C 1.617 -1.385 -2.593; N 2.840 -1.683 -3.063; H 4.848 -1.419 -2.305; H 3.439 -0.288 -0.178; H 0.690 -1.595 -3.120; C -2.543 1.459 -3.461; C -2.342 0.885 -2.233; N -0.982 0.854 -1.984; C -0.371 1.398 -3.033; N -1.289 1.770 -3.940; H -3.448 1.671 -4.023; H -3.065 0.497 -1.521; H 0.701 1.530 -3.158; O -2.441 -0.408 1.036; O 1.376 2.039 -0.517; O -1.077 2.349 0.795; O 1.884 0.325 1.873; O -1.059 -1.985 -1.122; O 0.797 -2.237 1.322; H 3.030 -2.135 -3.957; H -1.083 2.214 -4.835; H -2.584 0.131 1.830; H -2.586 -1.324 1.323; H 0.860 2.759 -0.113; H 2.214 2.012 -0.024; H -1.223 2.376 1.754; H -1.953 2.496 0.403; H 1.869 -0.570 2.255; H 1.593 0.914 2.587; H -2.029 -1.912 -1.134; H -0.868 -2.791 -0.614; H 0.068 -2.711 1.755; H 1.222 -2.898 0.752", "forms_compared_with_outer_waters": {"about": "Each is from its own search, and as DFT left it. Their free energies are by ωB97M-V and the learned potential's vibrations, and are unsure by about 10 kJ/mol. ", "forms": [{"form": "[Bi(C₃H₄N₂)₂(H₂O)₆]³⁺", "spin": "singlet", "shape": "square antiprismatic", "donors": {"ring N of C₃H₄N₂": 2, "H₂O": 6}, "the_ligands'_movable_protons_are_on": {"ring N": 2}, "free_energy_kJ_per_mol": 0}, {"form": "[Bi(C₃H₄N₂)₂(H₂O)₅]³⁺", "spin": "singlet", "shape": "capped trigonal prismatic", "donors": {"ring N of C₃H₄N₂": 2, "H₂O": 5}, "the_ligands'_movable_protons_are_on": {"ring N": 2}, "free_energy_kJ_per_mol": 18}]}, "its_clusters_with_outer_waters": [{"hydrogen_bonds_given_to_the_outer_waters": 12, "hydrogen_bonds_taken_from_them": 4, "ωB97M-V_charge_on_them_e": 0.57, "B3LYP-D4_bonds_to_the_centre_Å": {"ring N of C₃H₄N₂": [2.402, 2.402], "H₂O": [2.442, 2.453, 2.652, 2.676, 2.814, 2.935]}, "ωB97M-V_chemical_potential_less_that_with_no_outer_waters_kJ_per_mol": -21.2}], "the_first_cluster's_B3LYP-D4_atoms_Å": "Bi 0.000 0.000 0.000; C 3.681 -1.783 -2.044; C 3.020 -1.167 -1.013; N 1.690 -1.031 -1.360; C 1.543 -1.552 -2.573; N 2.728 -2.013 -3.013; H 4.720 -2.070 -2.172; H 3.403 -0.817 -0.059; H 0.619 -1.609 -3.141; C -1.296 1.794 -4.027; C -1.166 0.736 -3.163; N -0.457 1.159 -2.054; C -0.169 2.444 -2.247; N -0.659 2.856 -3.425; H -1.775 1.878 -4.999; H -1.526 -0.282 -3.262; H 0.374 3.091 -1.568; O -2.284 -0.771 1.453; O 1.839 1.624 0.009; O -1.495 2.136 0.606; O 0.502 0.985 2.719; O -1.245 -1.653 -1.297; O 0.898 -2.071 1.392; H 2.886 -2.458 -3.916; H -0.567 3.826 -3.767; H -2.362 -0.154 2.214; H -2.095 -1.667 1.813; H 1.489 2.494 0.353; H 2.574 1.365 0.630; H -1.877 1.987 1.497; H -2.262 2.187 -0.022; H 1.206 0.394 3.070; H 0.938 1.834 2.548; H -2.205 -1.427 -1.241; H -1.152 -2.588 -0.959; H 0.105 -2.488 1.806; H 1.294 -2.788 0.842; O -0.179 5.639 -3.701; H -0.952 6.215 -3.819; H 0.466 5.955 -4.356; O 1.774 -4.233 -0.093; H 2.384 -4.078 -0.831; H 2.170 -4.957 0.417; O -0.977 -4.163 -0.412; H -0.009 -4.336 -0.398; H -1.394 -4.878 -0.950; O 0.886 5.793 -1.087; H 0.739 6.705 -0.794; H 0.492 5.748 -1.987; O 3.816 1.026 1.745; H 4.616 0.675 1.325; H 3.469 0.292 2.305; O 0.638 3.854 0.887; H 0.672 4.554 0.195; H -0.228 3.403 0.772; O 2.474 -0.857 3.201; H 2.703 -1.372 3.988; H 1.972 -1.458 2.593; O -3.615 2.083 -1.093; H -3.746 1.105 -1.071; H -3.346 2.277 -2.004; O -3.737 -0.646 -0.773; H -4.571 -1.139 -0.774; H -3.381 -0.697 0.153; O -2.158 -6.154 -1.888; H -3.010 -6.437 -1.517; H -2.366 -5.888 -2.798; O -2.107 1.307 3.207; H -2.452 1.651 4.045; H -1.128 1.220 3.303; O -1.457 -3.288 2.090; H -1.639 -3.935 2.787; H -1.414 -3.782 1.233"}], "run_times": ["a search by a learned potential (OrbMol-v2, with a cheap continuum), with single points by B3LYP-D4 in C-PCM water in PySCF, 3 runs (3 to 34 atoms): 18 to 697 s each on 8 vCPUs (AMD EPYC, Intel Xeon).", "relaxation of the likeliest forms by B3LYP-D4 in C-PCM water, in PySCF, 5 runs (31 to 37 atoms): 252 to 1,957 s each on 16 vCPUs (AMD EPYC, Intel Xeon).", "a search by a learned potential (OrbMol-v2, with a cheap continuum), with single points and forces by B3LYP-D4 in C-PCM water in PySCF, 2 runs (31 to 34 atoms): 969 to 1,376 s each on 8 vCPUs (AMD EPYC).", "relaxation of the likeliest forms by B3LYP-D4 in C-PCM water, in PySCF (28 atoms): 79 s on 8 vCPUs (AMD EPYC).", "relaxation of the likeliest forms by B3LYP-D4 in C-PCM water, in PySCF, 2 runs (3 to 9 atoms): 17 to 33 s each on 4 vCPUs (AMD EPYC).", "vibrations by B3LYP-D4 in C-PCM water, in PySCF, 2 runs (3 to 9 atoms): 5 to 77 s each on 4 vCPUs (AMD EPYC).", "def2-TZVPD single points in PySCF, in four functionals in SMD water, and in ωB97M-V also in C-PCM and a vacuum, 3 runs (3 to 25 atoms): 11 to 1,049 s each on 4 vCPUs (AMD EPYC, Intel Xeon).", "def2-TZVPD single points in PySCF, in four functionals in SMD water, and in ωB97M-V also in C-PCM and a vacuum, 9 runs (28 to 37 atoms): 541 to 1,890 s each on 8 vCPUs (AMD EPYC, Intel Xeon).", "vibrations by B3LYP-D4 in C-PCM water, in PySCF, 5 runs (25 to 31 atoms): 562 to 2,648 s each on 16 vCPUs (AMD EPYC, Intel Xeon).", "a search of outer waters by a learned potential (OrbMol-v2, with a cheap continuum), 7 runs (45 to 73 atoms): 758 to 2,127 s each on 32 vCPUs (AMD EPYC, Intel Xeon).", "relaxation with outer waters by B3LYP-D4 in C-PCM water, in PySCF, 3 runs (67 to 73 atoms): 1,149 to 5,175 s each on 32 vCPUs (AMD EPYC, Intel Xeon).", "def2-TZVPD single points in PySCF, in three functionals in SMD water, 2 runs (61 to 67 atoms): 985 to 1,325 s each on 32 vCPUs (AMD EPYC, Intel Xeon).", "relaxation with outer waters by B3LYP-D4 in C-PCM water, in PySCF, 4 runs (45 to 61 atoms): 362 to 1,307 s each on 16 vCPUs (AMD EPYC, Intel Xeon).", "vibrations with outer waters by B3LYP-D4 in C-PCM water, in PySCF, 12 runs (45 to 73 atoms): 1,220 to 8,458 s each on 32 vCPUs (AMD EPYC, Intel Xeon).", "def2-TZVPD single points in PySCF, in three functionals in SMD water, 3 runs (45 atoms): 519 to 800 s each on 16 vCPUs (AMD EPYC, Intel Xeon).", "a search by a learned potential (OrbMol-v2, with a cheap continuum), with single points and forces by B3LYP-D4 in C-PCM water in PySCF (37 atoms): 1,093 s on 16 vCPUs (AMD EPYC).", "vibrations by B3LYP-D4 in C-PCM water, in PySCF, 2 runs (34 to 37 atoms): 959 to 2,109 s each on 32 vCPUs (AMD EPYC, Intel Xeon).", "def2-TZVPD single points in PySCF, in three functionals in SMD water, 2 runs (70 to 73 atoms): 1,190 to 1,246 s each on 60 vCPUs (AMD EPYC, Intel Xeon)."]}